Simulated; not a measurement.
{"fragment": "CuCl", "formula": "CuCl", "covered_by": "Cl*, 14 in the cell, or 9.6 a nm²", "face": "θ-CuAl₂(001)", "about": "Part of a network of reactions for the thermal atomic layer deposition of CuAl2 on itself. The slab was cut from the crystal at rev-vdW-DF2's lattice (a = 6.044, c = 4.870 Å), and is 7.1 Å thick, with its lowest 55% of atoms held and Al outermost. In rev-vdW-DF2 it had the lowest surface energy of 29 endings of 9 low-index faces that aren't polar, each in its smallest cell, at chemical potentials midway between those of the film's equilibria with its two neighbouring solids. In rev-vdW-DF2's tests of this slab with Cl, CO and an adatom, a finer k-mesh than the energies' moved an energy of adsorption by up to 0.07 eV (5.8%), a wider cell (where the site was the same) by 0.02 eV (1.8%), and more held layers by 0.10 eV (8.0%), where the percentages are of those energies' mean size. The film is taken to be this form of the crystal, though it may grow in another, or be amorphous.", "method": "Plane-wave PAW DFT in our DFT code. rev-vdW-DF2 made the structures and vibrations, from starts that learned potentials proposed, and r²SCAN+rVV10, optB88-vdW and RPBE are single points on those structures. optB88-vdW is close kin to rev-vdW-DF2, so their agreement shows little. RPBE has no dispersion, so it binds large fragments too weakly, to the slab and to each other. A star marks what is adsorbed. Energies are electronic, with no zero-point energy unless they say so. PET-MAD ran with D3 dispersion. The layer's copies are spectators, and whatever the equation names is added to them. Every structure has that same count, which stay whole on the slab but are arranged anew, and its energy is taken against the layer alone, as its own search arranged it, which needn't be the lowest way. What is added can squeeze the spectators into the rest of a small cell, which can cost more than on a wide face at this coverage. Only a metal atom that is added, bare or in a complex, may bond to spectators, and not if one of its ligands is their like. Any other bond to one counts as another species, and so as another step. Whether such a layer would form, or last at a process's temperature, isn't tested here.", "the_layer_alone_in_rev-vdW-DF2": {"copies_by_their_bonds": {"Cl to 2 Al": 8, "Cl to 1 Al": 5, "Cl to 3 Al": 1}, "it_rebuilds_the_face": "It moves atoms of the slab by up to about 1.7 Å."}, "known_errors": ["Against 9 binding energies of H, O and small molecules on Ru, Rh and Ir, derived from measurements, the mean absolute error was 0.33 eV (29% of the mean size) in rev-vdW-DF2, 0.49 (43%) in r²SCAN+rVV10, 0.33 (29%) in optB88-vdW and 0.29 (25%) in RPBE. In rev-vdW-DF2, all of them were too strong. RPBE's error is mostly that of NH₃ and two alkanes, which it binds too weakly or not at all. In rev-vdW-DF2, 7 differences between them of over 0.2 eV (0.61 on average) were 25% off, and 100% had the right sign. So rev-vdW-DF2 missed our pass mark (0.2 eV and 25%, with differences under 50% off and 85% right in sign). Trends between faces are barely tested. No measured case had a halogen, a precursor or a large ligand, or was on Mo or a compound.", "In all 26 whole reactions that were checked against tabulated enthalpies (of metal halides, carbonyls and RuO₄), all four methods put the way from the gaseous precursor to the film too far uphill, by a mean 1.6 to 1.9 eV a molecule (47% to 57% of the mean size). Their spread doesn't show this error, and how it's shared among the steps is unknown.", "That check is of clean faces. Among spectators only two values were checked, water's binding among O on Ru and CO's barrier to burning among O on Rh (with 0.44 of a layer, against the measured 0.5), and the mean absolute error was 0.18 eV (20% of the mean size) in rev-vdW-DF2, 0.33 (37%) in r²SCAN+rVV10, 0.18 (21%) in optB88-vdW and 0.27 (30%) in RPBE. These are too few for a pass.", "A lower arrangement may exist. A fragment that is no step's reactant has seldom had such a start.", "Of 161 random states and tops on covered faces, a search twice as long from another seed found one lower by over 0.1 eV for 29 (18%), by 1.12 eV at most, and only a higher one for 25. It found one for 1 of the 2 that had none.", "In 14 random cases with no spin in the narrower cells, VASP's r²SCAN+rVV10 gave the saddles' heights over their two ends within 0.008 eV of this program's on average (1.0% of their mean size), and 0.04 eV at worst."], "outcome": "The learned potential PET-MAD found no minimum in which it and the layer both stay whole, with no bond between them that would count here as another species. So DFT didn't run it, which doesn't show that it can't bind.", "its_starts": "it bonded to a spectator (43 starts); one of the slab's atoms left its site (10 starts); it broke up (3 starts)", "run_times": ["a search for a fragment's layers with the learned potential PET-MAD (108 atoms): 1,717 s on 16 vCPUs (AMD EPYC).", "anneals by molecular dynamics, and relaxations with a learned potential, and not DFT (102 atoms): 121 s on one shared H100.", "relaxations with a learned potential, and not DFT (102 atoms): 2 s on one shared H100.", "rev-vdW-DF2 relaxation of a slab in our DFT code, 4 runs (102 atoms): 93 to 196 s each on 16 vCPUs (AMD EPYC).", "rev-vdW-DF2 single point on a slab in our DFT code, with a search for lower electronic states (102 atoms): 279 s on 16 vCPUs (AMD EPYC).", "a search for a fragment's poses with the learned potential PET-MAD (90 atoms): 260 s on 16 vCPUs (AMD EPYC).", "a search for a fragment's poses among spectators with the learned potential PET-MAD (104 atoms): 396 s on 16 vCPUs (Intel Xeon)."]}